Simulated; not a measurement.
{"formula": "Zr2InN", "space_group": "P6_3/mmc", "property": "phonon spectrum", "method": {"name": "harmonic phonons by finite displacements in r²SCAN", "program": "The DFT code for the forces and phonopy 4.13 for the interpolation, with our own scripts for the force constants and sums", "known_error": "In our tests on crystals that r²SCAN makes metals without moments, the entropy at 298 K was typically 2% from the measured one and at worst 13% too low (13 crystals), the highest optical frequency at Γ, without any longitudinal shift, typically 4% and at worst 14% (14), and the zone's boundary wasn't tested."}, "notes": ["The force constants are from frozen waves at 4 distinct wavevectors, on a superlattice that is at least 6 Å across.", "The electrons are smeared by 0.15 eV, which weakens any anomaly that comes from the Fermi surface.", "On a superlattice under 10 Å across the displacements may be off by 5% or more, since it has few of the long waves on which they rest.", "The sums over the modes are given whether or not the crystal survives to each temperature, and leave out anharmonicity, thermal expansion and the electrons' part.", "The k-points can move a metal's low modes far: in our tests a denser mesh raised one by half in one metal, and made a large imaginary one real in another.", "An instability that the Fermi surface causes between the calculated wavevectors could be missed, as could a weak one to a uniform strain.", "The Debye temperature is that of a Debye spectrum with the same mean frequency, and can lie far from the usual one, which rests on the sound waves.", "The dispersion's lines are in the reciprocal axes of the conventional cell, and run from Γ up to the wave that doubles the primitive cell. A point with * is interpolated, which is least sure for the lowest branches, and can make a real mode imaginary. On a superlattice under 10 Å across, a low mode with * can be off by half or more, as one was in our test of HfVGe."], "structure": {"cell": {"a": 3.29, "c": 14.915}, "sites": [["Zr", "4f", "1/3", "2/3", 0.5839], ["In", "2c", "1/3", "2/3", 0.25], ["N", "2a", 0, 0, 0]], "relaxed_in": "r²SCAN", "starting_structure": "a calculated one from the Materials Project"}, "values": {"has_imaginary_modes": false, "highest_frequency_cm-1": 515, "optical_frequencies_at_gamma_cm-1": [66, 66, 67, 67, 87, 87, 115, 124, 144, 144, 146, 146, 186, 250, 252, 425, 428, 506, 506, 507, 507], "frequencies_at_zone_boundary_cm-1": {"A": [38, 38, 38, 38, 62, 62, 82, 82, 82, 82, 145, 145, 145, 145, 166, 166, 254, 254, 425, 425, 506, 506, 506, 506], "M": [70, 73, 109, 112, 130, 138, 165, 167, 183, 185, 187, 188, 195, 206, 224, 224, 239, 248, 426, 430, 477, 481, 513, 515], "L": [72, 72, 110, 110, 134, 134, 166, 166, 186, 186, 186, 186, 200, 200, 224, 224, 244, 244, 428, 428, 479, 479, 514, 514]}, "dispersion_cm-1": {"(ζ, 0, 0)": {"ζ = 0": [0, 0, 0, 66, 66, 67, 67, 87, 87, 115, 124, 144, 144, 146, 146, 186, 250, 252, 425, 428, 506, 506, 507, 507], "ζ = 1/8*": [47, 54, 67, 67, 69, 90, 94, 96, 106, 123, 136, 151, 151, 153, 165, 194, 247, 248, 425, 427, 502, 502, 507, 507], "ζ = 1/4*": [66, 68, 83, 95, 102, 117, 126, 129, 146, 155, 161, 165, 168, 180, 196, 212, 239, 240, 425, 427, 491, 492, 510, 510], "ζ = 3/8*": [70, 72, 101, 109, 126, 132, 155, 157, 171, 171, 178, 182, 194, 207, 217, 223, 235, 240, 425, 429, 481, 484, 512, 513], "ζ = 1/2": [70, 73, 109, 112, 130, 138, 165, 167, 183, 185, 187, 188, 195, 206, 224, 224, 239, 248, 426, 430, 477, 481, 513, 515]}, "(ζ, ζ, 0)": {"ζ = 0": [0, 0, 0, 66, 66, 67, 67, 87, 87, 115, 124, 144, 144, 146, 146, 186, 250, 252, 425, 428, 506, 506, 507, 507], "ζ = 1/6*": [72, 74, 88, 97, 114, 120, 138, 142, 154, 158, 173, 175, 176, 190, 202, 217, 236, 238, 425, 427, 489, 491, 509, 510], "ζ = 1/4*": [83, 85, 103, 104, 131, 135, 173, 174, 177, 178, 190, 201, 202, 208, 214, 225, 232, 235, 426, 430, 486, 489, 506, 508], "ζ = 1/3*": [94, 94, 100, 103, 136, 136, 185, 187, 187, 189, 196, 196, 215, 215, 223, 223, 227, 228, 427, 431, 496, 496, 498, 498], "ζ = 1/2": [70, 73, 109, 112, 130, 138, 165, 167, 183, 185, 187, 188, 195, 206, 224, 224, 239, 248, 426, 430, 477, 481, 513, 515]}, "(0, 0, ζ)": {"ζ = 0": [0, 0, 0, 66, 66, 67, 67, 87, 87, 115, 124, 144, 144, 146, 146, 186, 250, 252, 425, 428, 506, 506, 507, 507], "ζ = 1/8*": [10, 10, 16, 60, 60, 71, 71, 87, 87, 105, 134, 144, 144, 146, 146, 184, 250, 253, 425, 428, 506, 506, 507, 507], "ζ = 1/4*": [20, 20, 32, 54, 54, 76, 76, 86, 86, 91, 144, 144, 145, 145, 146, 180, 251, 253, 425, 427, 506, 506, 507, 507], "ζ = 3/8*": [29, 29, 46, 46, 47, 77, 79, 79, 84, 84, 145, 145, 145, 145, 156, 174, 252, 254, 425, 426, 506, 506, 506, 506], "ζ = 1/2": [38, 38, 38, 38, 62, 62, 82, 82, 82, 82, 145, 145, 145, 145, 166, 166, 254, 254, 425, 425, 506, 506, 506, 506]}}, "density_of_states": {"bin_width_cm-1": 40, "percent_of_modes": [0, 8, 13, 14, 21, 16, 3, 0, 0, 0, 8, 0, 16]}, "mean_frequency_cm-1": 237, "mean_frequency_by_element_cm-1": {"Zr": 189, "In": 107, "N": 462}, "debye_temperature_of_the_mean_frequency_K": 455, "widest_gap_cm-1": 170, "branch_groups": [{"branches": 18, "range_cm-1": [0, 254], "kinetic_energy_percent": {"Zr": 65, "In": 33}}, {"branches": 2, "range_cm-1": [424, 431], "kinetic_energy_percent": {"N": 95}}, {"branches": 4, "range_cm-1": [477, 515], "kinetic_energy_percent": {"N": 96}}], "zero_point_energy_meV_per_atom": 44.1, "vibrational_free_energy_meV_per_atom": {"50 K": 44, "100 K": 41, "200 K": 26, "298 K": 2, "600 K": -114, "1000 K": -325}, "vibrational_entropy_J_per_K_mol_atoms": {"50 K": 2.4, "100 K": 8.6, "200 K": 19.7, "298 K": 27.9, "600 K": 44.1, "1000 K": 56.6}, "isochoric_heat_capacity_J_per_K_mol_atoms": {"50 K": 5.4, "100 K": 12.7, "200 K": 19.2, "298 K": 21.8, "600 K": 24.1, "1000 K": 24.6}, "isochoric_specific_heat_at_298_K_J_per_g_K": 0.281, "mean_on_site_force_constant_N_per_m": {"Zr": 211, "In": 88, "N": 181}, "rms_displacement_along_one_axis_at_298_K_Å": {"Zr": 0.058, "In": 0.087, "N": 0.067}, "rms_displacement_along_one_axis_at_0_K_Å": {"Zr": 0.033, "In": 0.039, "N": 0.053}, "rms_displacement_by_axis_at_298_K_Å": {"Zr": {"c": 0.057, "perpendicular to c": 0.059}, "In": {"c": 0.063, "perpendicular to c": 0.096}, "N": {"c": 0.072, "perpendicular to c": 0.065}}}, "ground_state": {"method": "r²SCAN", "program": "dft", "energy_above_hull_meV_per_atom": 0, "magnetic_order": "none"}, "notes_on_the_results": {"notes": ["The zone's boundary is listed only where a wave doubles the cell. The softest mode there has 56% of its kinetic energy on Zr and 40% on In, and moves the atoms mostly perpendicular to c."]}, "run_times": {"this_property": ["r²SCAN single point (8 atoms, 1,024 k-points): 11 s on 4 vCPUs (AMD EPYC).", "r²SCAN single point, 17 runs: from 19 s (8 atoms, 1,024 k-points) to 2.0 min (16 atoms, 512 k-points) on 16 vCPUs, summing to 15 min.", "phonopy, phonon spectrum and thermal properties from given force constants (8 atoms): 2 s on 4 vCPUs (AMD EPYC).", "phonopy, phonon density of states from given force constants (8 atoms): 1 s on 4 vCPUs (AMD EPYC).", "phonopy, phonon dispersion from given force constants (8 atoms): 2 s on 4 vCPUs (AMD EPYC).", "Together these used 4.0 vCPU-hours."]}}